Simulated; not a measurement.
{"formula": "W4Mo4Cr", "space_group": "Fmmm", "property": "relaxed structure and formation energy", "method": {"name": "r²SCAN", "program": "dft", "known_error": "On alloys and other crystals with few anions or none in our tests, it missed measured formation enthalpies by 0.05 eV per atom and volumes by 1.5% on average. Its competing phases and elements may have used any of our builds. Put on one zero, their energies agreed within 0.13 meV per atom in nine of ten, but about one magnetic run in fifty ended in another state."}, "notes": ["A learned potential took the relaxation's first steps, and DFT finished it. No distortion of lower symmetry was looked for, except any that an order of spins or orbitals brings, so the crystal may be unstable against one.", "The values with spin–orbit coupling rest on a further run, with no atom moved. All the others leave it out.", "The hull is built from a list of measured and predicted phases of these elements, in the same method. Most of those were relaxed by a learned potential and then loosely by DFT, which in a few left the potential's cell as it was.", "In our tests the cohesive energies of 22 transition metals missed by 0.4 eV per atom on average, and a compound carries its elements' errors in proportion.", "The states at the Fermi level are averaged over about 0.1 eV.", "A label such as W1 counts that element's sites, in the structure's order.", "The formation energy is relative to bcc W, bcc Mo and antiferromagnetic bcc Cr.", "Our list of phases has no other structure of this formula, so none was compared.", "r²SCAN puts the magnetic metals Cr, Fe and Co too low in energy beside many of their compounds, so one that has been made can seem unstable, most of all where that element is among its competing phases. In our tests, the formation energies of CoSb, Co₂P, Zr₂Co, HfCo₂, FeGe, FeSi and Cr₃Si lay about 0.1 to 0.2 eV per atom above measured ones, but those of Pt's alloys with Cr or Fe (CrPt₃, FePt, FePt₃ and Fe₃Pt) lay about as far below."], "values": {"formation_energy_eV_per_atom": 0.073, "energy_above_hull_meV_per_atom": 80, "cohesive_energy_eV_per_atom": 6.36, "band_gap_eV": 0.0, "states_at_fermi_level_per_eV_per_atom": 0.47, "unenhanced_sommerfeld_coefficient_mJ_per_K2_per_mol_of_atoms": 1.11, "density_g_per_cm3": 14.07, "volume_Å3_per_atom": 15.36, "magnetic_order": "none", "formation_energy_with_spin_orbit_eV_per_atom": 0.081, "band_gap_with_spin_orbit_eV": 0.0, "states_at_fermi_level_with_spin_orbit_per_eV_per_atom": 0.47, "dimensions_of_bonding": 3, "is_polar": false, "nearest_neighbours_Å": {"Mo–Cr": 2.69, "W–W": 2.7}, "neighbours": {"W1": "5 W (2 at 2.70, 2 at 2.73 and 1 at 3.09 Å), 3 Cr (2 at 2.70 and 1 at 3.15 Å) and 6 Mo (2 at 2.71 and 4 at 3.11 Å)", "W2": "4 W (2 at 2.70 and 2 at 3.14 Å), 8 Mo (4 at 2.71, 2 at 2.74 and 2 at 3.14 Å) and 2 Cr at 3.13 Å", "Mo": "1 Cr at 2.69 Å, 7 W (4 at 2.71 to 2.74 and 3 at 3.11 to 3.14 Å) and 6 Mo (3 at 2.72 to 2.77 and 3 at 3.12 to 3.17 Å)", "Cr": "4 Mo at 2.69 Å and 10 W (4 at 2.70, 4 at 3.13 and 2 at 3.15 Å)"}, "lowest_mixture_of_other_formulas": [{"formula": "WMo", "space_group": "Pm-3m", "share_of_atoms": 0.889, "formation_energy_eV_per_atom": -0.008, "structure_is_from": "OQMD"}, {"formula": "Cr", "share_of_atoms": 0.111}], "energy_above_that_mixture_meV_per_atom": 80}, "structure": {"cell": {"a": 4.423, "b": 9.395, "c": 13.304}, "sites": [["W", "8h", 0, 0.3354, 0], ["W", "8i", 0, 0, 0.3338], ["Mo", "16m", 0, 0.1661, 0.1646], ["Cr", "4a", 0, 0, 0]], "relaxed_in": "r²SCAN", "before_relaxation": {"source": "a calculated one from the Alexandria database", "space_group": "Fmmm", "cell": {"a": 4.449, "b": 9.445, "c": 13.373}, "sites": [["W", "8h", 0, 0.3354, 0], ["W", "8i", 0, 0, 0.3337], ["Mo", "16m", 0, 0.1661, 0.1648], ["Cr", "4a", 0, 0, 0]]}}, "notes_on_the_results": {"notes": ["No lower state came from starting with parallel or opposed spins."]}, "run_times": {"relaxation_and_ground_state": ["The learned potential PET-OMat, first guess at the structure, which DFT may not use (9 atoms): 7 s on 4 vCPUs (AMD EPYC).", "r²SCAN single point, 9 runs (9 atoms): from 10 s (256 k-points, light settings) to 40 s (240 k-points, spin-polarised, light settings) on 4 vCPUs, summing to 3.2 min.", "r²SCAN single point, 7 runs (18 atoms, spin-polarised, light settings): from 15 s (120 k-points) to 32 s (128 k-points) on 16 vCPUs, summing to 2.4 min.", "r²SCAN relaxation, 5 runs: from 13 s (9 atoms, 324 k-points, 7 steps) to 71 s (18 atoms, 120 k-points, spin-polarised, 15 steps) on 16 vCPUs (AMD EPYC), summing to 3.0 min.", "r²SCAN single point with band energies (9 atoms, 324 k-points, bands at 259 k-points): 14 s on 16 vCPUs (AMD EPYC).", "r²SCAN single point with density of states (9 atoms, 162 k-points, 1,296-point k-mesh for the density of states): 14 s on 16 vCPUs (AMD EPYC).", "r²SCAN+SOC single point with density of states (9 atoms, 162 k-points, 1,296-point k-mesh for the density of states): 22 s on 16 vCPUs (AMD EPYC).", "Together these used 1.9 vCPU-hours."]}}